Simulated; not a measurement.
{"material": "amorphous SiO₂/largely crystalline HfO₂ with an oxide layer of 75% Be and 25% Li", "family": "dipole layers between amorphous silica and largely crystalline hafnia", "design": {"dopant": "Li", "codopant": "Be", "share": 75}, "added_cations_1e14_per_cm2": {"Be": 5.44, "Li": 1.81}, "method": "Learned potentials made this structure. NEP89 quenched the two films, and PET-MAD relaxed them, and then, with every mass set to 25 u, melted the middle of the stack at 5000 K, held it at 3200 K for 4.5 ps, cooled it to 1400 K in 9 ps and then to 100 K, and relaxed it. r²SCAN at 500 eV (PAW, Γ point, dipole correction) then relaxed it for up to 12 steps, towards 0.12 eV/Å. Atoms tagged 0 stayed where the potentials put them, and those tagged 2 moved as one body. The undoped stacks' and crystalline oxides' values were calculated beforehand in the DFT code, with the same PAW files. A threshold shift is the vacuum step of a blank, which is the same stack with a layer of HfO₂, less this stack's.", "check_against_measurements": "This method missed its check: for six elements, differences between mean shifts were 0.32 V off, where 0.25 was allowed and predicting no change gives 0.44. That supports a large change's direction, and not its size. The other quantities are unchecked. No measured shift was compared for Be. No measured shift was compared for Li.", "limits": "There is no silicon channel, gate metal or fixed charge, and the layer was put at the interface by hand. The potentials have no explicit long-range electrostatics. PET-MAD's energies favour large dipoles more than r²SCAN's do, so it probably exaggerates differences between layers. The slab's free faces can set its gap. The melt's height is fixed by an assumed volume for each oxide, which the added thickness mostly repeats.", "note": "This is one small glass. Its step scatters from glass to glass by 0.6 to 1.2 V, depending on the layer, so only the mean of many is a prediction. A state's shares are as the DFT code divides it among the atoms, and another division would give other shares.", "zero_of_the_shifts": "The blank only adds HfO₂ to HfO₂, which should shift nothing, yet its vacuum step lies 0.26 ± 0.05 V from that of the stack with no layer, for an unknown cause. So the zero of these shifts is unsure by about that much, and those from the blank were mostly more negative than the measured ones. This layer's mean shift is negative from the blank and positive from the stack with no layer, so the calculation doesn't show which way it moves a threshold.", "threshold_shift_of_all_cells_V": {"mean": -0.21, "standard_error": 0.079, "cells": 128, "mean_from_the_stack_with_no_layer": 0.055}, "r2SCAN": {"vacuum_step_hafnia_less_silica_eV": 0.145, "slab_gap_eV": 3.838, "highest_filled_state_shares": {"O": 0.95, "Si": 0.0, "Hf": 0.05, "Be": 0.0, "Li": 0.0}, "lowest_empty_state_shares": {"O": 0.66, "Si": 0.31, "Hf": 0.0, "Be": 0.01, "Li": 0.01}, "threshold_shift_V": -2.148, "largest_force_left_eV_per_angstrom": 0.085, "dopants": {"Be": {"effective_coordination_number": 3.35, "oxygen_bond_angstrom": 1.581, "share_of_its_oxygens_on_Si": 0.56, "share_of_its_oxygens_on_Hf": 0.56}, "Li": {"effective_coordination_number": 3.23, "oxygen_bond_angstrom": 1.979, "share_of_its_oxygens_on_Si": 1.0, "share_of_its_oxygens_on_Hf": 0.0}}, "Si_O_Si_bridges": 41, "oxygens_on_one_Si": 14, "O_O_bonds": 0}, "structure_from_the_learned_potentials": {"cell_angstrom": [10.5, 10.5, 28.0], "elements": "O O Si O Si Si Si O O O O Si O O O O O O O Si O Si O Si O Si Si O O Si O Si O O O O O Si O O Si O Si Si O O Si O O O O Si Si O O O Si O Si O O O O O O O O Si O Si Si O Hf O O Hf O Hf O O Hf O Hf O O O O O Hf Hf O O Hf O O O O Hf O O Hf O O O O O O O Hf Hf O O O O Hf O Hf O Hf Hf O O Hf Hf Hf O O Hf O O Hf O Hf O O O O Hf O Hf O O O O O O Be Li Be Be O O Be O Be Li O Be O", "tags": "011100011011011010010101011011011011110001000101111110110001100010011101221111111222212112211211212112111122122121222221122211212222211122112121111111111111111", "positions_angstrom": [[1.367, 3.552, 9.154], [0.03, 2.757, 11.118], [7.051, 4.638, 9.682], [3.024, 4.648, 14.255], [2.68, 0.043, 7.359], [1.785, 3.06, 7.658], [7.221, 2.867, 6.043], [4.037, 10.052, 12.821], [8.243, 9.656, 11.738], [1.906, 1.447, 7.591], [6.358, 0.982, 11.111], [3.302, 8.788, 12.082], [5.672, 4.278, 8.746], [6.68, 9.585, 16.929], [4.013, 8.145, 10.787], [3.459, 10.0, 8.705], [2.37, 2.283, 13.49], [0.466, 3.497, 6.733], [2.461, 7.602, 8.685], [1.939, 1.973, 15.07], [6.526, 1.433, 5.642], [0.967, 7.575, 13.3], [8.234, 2.994, 7.395], [7.545, 0.106, 10.449], [9.153, 5.465, 6.665], [5.931, 4.35, 12.512], [9.183, 0.127, 12.78], [6.089, 9.77, 6.876], [8.806, 1.022, 9.973], [5.521, 9.679, 13.478], [8.081, 5.749, 8.984], [0.66, 9.328, 11.064], [2.669, 1.891, 10.738], [5.876, 3.805, 6.256], [1.314, 0.479, 15.15], [0.301, 7.944, 11.809], [6.382, 5.073, 11.12], [1.587, 3.047, 10.669], [10.291, 7.312, 7.978], [7.688, 7.738, 7.453], [4.943, 3.433, 7.567], [9.201, 10.325, 14.363], [8.811, 6.591, 7.786], [9.366, 3.856, 6.513], [3.839, 0.305, 6.211], [2.2, 9.702, 11.316], [5.399, 0.698, 6.608], [2.017, 4.229, 11.723], [9.241, 5.154, 16.876], [8.566, 4.819, 14.236], [2.604, 7.685, 13.016], [7.544, 6.122, 14.157], [9.03, 2.341, 10.871], [5.242, 8.067, 8.666], [8.047, 3.461, 10.262], [8.488, 2.453, 15.356], [3.756, 8.474, 9.237], [8.5, 3.417, 5.123], [6.584, 8.789, 8.043], [4.482, 3.664, 12.353], [7.314, 6.692, 15.631], [1.533, 9.385, 7.063], [3.312, 3.668, 7.356], [7.314, 9.8, 9.092], [6.446, 0.498, 13.774], [0.505, 9.265, 9.455], [5.182, 1.82, 7.798], [0.072, 9.882, 15.429], [8.585, 1.64, 12.409], [2.958, 3.748, 12.946], [1.046, 8.33, 8.241], [0.063, 0.063, 11.96], [8.364, 9.711, 21.342], [4.866, 0.646, 22.869], [5.843, 1.864, 16.434], [0.075, 5.035, 15.333], [1.248, 6.08, 16.402], [2.951, 3.11, 18.786], [8.098, 7.148, 13.078], [4.407, 1.649, 18.415], [10.137, 1.073, 18.693], [10.112, 5.579, 21.061], [1.36, 4.46, 21.346], [3.114, 0.323, 21.058], [3.113, 5.57, 21.051], [0.896, 6.903, 19.019], [10.114, 0.328, 21.05], [10.023, 2.845, 17.771], [4.372, 4.762, 15.759], [6.614, 7.046, 22.443], [1.362, 0.645, 22.871], [3.217, 4.43, 17.267], [4.751, 8.424, 16.611], [1.36, 3.087, 22.82], [6.033, 5.435, 13.743], [0.654, 3.011, 15.391], [4.859, 3.088, 22.824], [7.494, 0.85, 16.277], [3.112, 3.044, 20.864], [6.835, 3.112, 13.113], [6.844, 8.837, 18.788], [8.361, 5.899, 22.877], [6.092, 4.39, 16.9], [4.054, 6.59, 16.108], [1.706, 1.481, 18.573], [1.043, 9.775, 19.172], [10.113, 8.302, 20.864], [6.613, 8.3, 20.86], [6.222, 2.918, 18.407], [10.114, 7.049, 22.448], [4.863, 5.897, 22.866], [4.815, 4.099, 19.295], [10.114, 3.052, 20.863], [8.688, 9.832, 19.191], [3.114, 7.044, 22.439], [3.113, 8.296, 20.855], [10.115, 1.795, 22.444], [6.615, 0.327, 21.052], [6.614, 1.793, 22.448], [3.089, 10.198, 18.58], [9.804, 0.683, 16.636], [8.365, 0.645, 22.87], [1.363, 9.71, 21.342], [3.114, 1.793, 22.448], [10.166, 8.263, 18.604], [3.06, 8.224, 17.879], [8.363, 8.34, 22.816], [2.359, 6.248, 17.962], [4.863, 8.338, 22.813], [8.365, 3.087, 22.818], [4.863, 4.456, 21.345], [6.614, 5.575, 21.054], [8.364, 4.462, 21.348], [3.26, 2.232, 15.937], [6.067, 8.684, 12.351], [3.849, 10.314, 16.744], [1.366, 8.339, 22.814], [4.865, 9.71, 21.342], [4.961, 9.623, 19.24], [7.387, 5.918, 17.478], [1.366, 5.898, 22.872], [10.395, 8.862, 16.699], [6.608, 3.048, 20.867], [0.47, 6.133, 13.746], [7.77, 1.54, 18.152], [5.871, 7.27, 17.968], [7.482, 8.28, 12.36], [4.375, 1.283, 10.279], [9.864, 2.292, 16.228], [6.776, 1.55, 12.637], [7.933, 4.325, 18.88], [1.628, 4.517, 19.237], [4.357, 1.333, 16.708], [5.196, 8.826, 14.772], [9.228, 4.097, 18.028], [2.511, 0.85, 12.274], [0.611, 8.749, 14.318], [7.983, 3.378, 14.262], [8.334, 7.349, 18.59]]}, "structure_after_r2SCAN": {"cell_angstrom": [10.5, 10.5, 28.0], "elements": "O O Si O Si Si Si O O O O Si O O O O O O O Si O Si O Si O Si Si O O Si O Si O O O O O Si O O Si O Si Si O O Si O O O O Si Si O O O Si O Si O O O O O O O O Si O Si Si O Hf O O Hf O Hf O O Hf O Hf O O O O O Hf Hf O O Hf O O O O Hf O O Hf O O O O O O O Hf Hf O O O O Hf O Hf O Hf Hf O O Hf Hf Hf O O Hf O O Hf O Hf O O O O Hf O Hf O O O O O O Be Li Be Be O O Be O Be Li O Be O", "tags": "011100011011011010010101011011011011110001000101111110110001100010011101221111111222212112211211212112111122122121222221122211212222211122112121111111111111111", "positions_angstrom": [[1.367, 3.552, 9.154], [-0.032, 2.952, 11.115], [7.004, 4.706, 9.674], [3.107, 4.946, 14.123], [2.68, 0.043, 7.359], [1.785, 3.06, 7.658], [7.221, 2.867, 6.043], [4.036, 10.374, 12.616], [8.232, 9.81, 11.681], [1.906, 1.447, 7.591], [6.372, 1.135, 11.054], [3.329, 8.99, 12.042], [5.672, 4.278, 8.746], [6.475, 10.056, 16.844], [4.015, 8.229, 10.797], [3.459, 10.0, 8.705], [2.348, 2.533, 13.554], [0.466, 3.497, 6.733], [2.461, 7.602, 8.685], [1.797, 2.315, 15.109], [6.526, 1.433, 5.642], [1.007, 7.806, 13.331], [8.234, 2.994, 7.395], [7.527, 0.231, 10.378], [9.153, 5.465, 6.665], [5.869, 4.529, 12.447], [9.177, 0.284, 12.698], [6.089, 9.77, 6.876], [8.795, 1.142, 9.898], [5.46, 10.016, 13.428], [8.081, 5.749, 8.984], [0.664, 9.44, 11.042], [2.562, 1.974, 10.884], [5.876, 3.805, 6.256], [1.181, 0.81, 15.123], [0.302, 8.108, 11.849], [6.319, 5.242, 11.056], [1.545, 3.164, 10.704], [10.291, 7.312, 7.978], [7.688, 7.738, 7.453], [4.943, 3.433, 7.567], [9.189, 10.525, 14.27], [8.811, 6.591, 7.786], [9.366, 3.856, 6.513], [3.839, 0.305, 6.211], [2.194, 9.826, 11.249], [5.399, 0.698, 6.608], [2.006, 4.398, 11.68], [9.068, 5.634, 16.816], [8.463, 5.118, 14.205], [2.641, 7.934, 13.037], [7.422, 6.389, 14.07], [9.004, 2.458, 10.818], [5.242, 8.067, 8.666], [7.966, 3.535, 10.262], [8.383, 2.747, 15.256], [3.756, 8.474, 9.237], [8.5, 3.417, 5.123], [6.584, 8.789, 8.043], [4.466, 3.746, 12.274], [7.112, 7.045, 15.491], [1.533, 9.385, 7.063], [3.312, 3.668, 7.356], [7.314, 9.8, 9.092], [6.404, 0.804, 13.716], [0.505, 9.265, 9.455], [5.182, 1.82, 7.798], [-0.004, 10.154, 15.347], [8.567, 1.784, 12.338], [2.958, 3.939, 12.91], [1.046, 8.33, 8.241], [0.062, 0.225, 11.878], [8.147, 10.249, 21.212], [4.649, 1.184, 22.74], [5.669, 2.339, 16.368], [-0.081, 5.352, 15.33], [1.075, 6.463, 16.335], [2.76, 3.612, 18.613], [8.021, 7.339, 12.951], [4.271, 2.164, 18.409], [9.951, 1.566, 18.64], [9.894, 6.117, 20.931], [1.142, 4.998, 21.216], [2.897, 0.861, 20.928], [2.895, 6.108, 20.922], [0.735, 7.407, 18.94], [9.897, 0.866, 20.92], [9.85, 3.322, 17.642], [4.311, 5.348, 15.676], [6.397, 7.584, 22.313], [1.145, 1.183, 22.741], [3.122, 4.963, 17.142], [4.532, 8.933, 16.57], [1.142, 3.625, 22.691], [5.934, 5.644, 13.654], [0.503, 3.342, 15.308], [4.642, 3.626, 22.694], [7.31, 1.318, 16.32], [2.894, 3.582, 20.734], [6.858, 3.35, 13.002], [6.652, 9.282, 18.695], [8.144, 6.437, 22.747], [5.944, 4.867, 16.856], [3.823, 7.14, 15.97], [1.515, 1.975, 18.533], [0.807, 10.271, 19.046], [9.895, 8.84, 20.734], [6.396, 8.838, 20.73], [6.027, 3.429, 18.413], [9.896, 7.587, 22.319], [4.646, 6.435, 22.736], [4.609, 4.658, 19.181], [9.897, 3.59, 20.733], [8.466, 10.318, 19.072], [2.897, 7.582, 22.309], [2.896, 8.834, 20.726], [9.898, 2.333, 22.314], [6.398, 0.865, 20.923], [6.397, 2.331, 22.318], [2.872, 10.675, 18.517], [9.656, 1.07, 16.638], [8.147, 1.183, 22.74], [1.146, 10.248, 21.212], [2.896, 2.331, 22.319], [9.964, 8.724, 18.538], [2.832, 8.728, 17.784], [8.146, 8.878, 22.686], [2.186, 6.731, 17.872], [4.645, 8.876, 22.684], [8.148, 3.625, 22.688], [4.646, 4.993, 21.216], [6.397, 6.113, 20.924], [8.146, 5.0, 21.218], [2.986, 2.661, 16.105], [6.018, 8.941, 12.382], [3.682, 10.823, 16.708], [1.148, 8.877, 22.685], [4.647, 10.247, 21.212], [4.761, 10.09, 19.112], [7.233, 6.382, 17.4], [1.148, 6.436, 22.742], [10.195, 9.18, 16.595], [6.391, 3.586, 20.737], [0.467, 6.37, 13.741], [7.598, 2.069, 18.145], [5.683, 7.729, 17.841], [7.418, 8.513, 12.317], [4.328, 1.359, 10.944], [9.719, 2.633, 16.165], [6.829, 1.774, 12.572], [7.785, 4.835, 18.831], [1.445, 5.015, 19.085], [4.209, 1.824, 16.737], [4.965, 9.264, 14.712], [9.07, 4.57, 17.963], [2.193, 0.972, 12.411], [0.676, 9.029, 14.301], [7.916, 3.675, 14.18], [8.134, 7.814, 18.524]]}, "run_times": ["melt and quench of 2 cells with the learned potential PET-MAD, 64 runs (159 atoms): 2,230 to 5,603 s each on 4 vCPUs (AMD EPYC, Intel Xeon).", "r²SCAN relaxation, 128 runs (159 atoms): 107 to 1,411 s each on 16 vCPUs (AMD EPYC, Intel Xeon).", "HSE06 single point, 4 runs (159 atoms): 487 to 757 s each on 16 vCPUs (AMD EPYC, Intel Xeon)."]}